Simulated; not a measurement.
{"formula": "Y2MgMnC", "space_group": "P4/mmm", "property": "Bader charges", "method": {"name": "r²SCAN, with Bader's analysis of the density", "program": "our DFT code", "known_error": "In our tests on over 100 crystals, our DFT code's and VASP's mean charges of an element differed by 0.01 e in the median, and by about 0.3 e at most, in perchlorates, where our DFT code's match a calculation with all the electrons."}, "notes": ["A Bader charge is not an oxidation state: in a salt it's usually smaller, and in an alloy it also counts how the atoms share the space.", "Our own script averages the atoms' charges, and gives any maximum of the density on a bond between two like atoms of a non-metal or metalloid to those atoms.", "Electrons between the atoms, as in an electride, count as an atom's unless the density has a maximum there.", "The remaining notes are on the crystal's structure and ground state.", "r²SCAN can give a metal moments that are too large, or that the real one lacks, and can choose the wrong order."], "values": {"mean_charges_e": {"Y": 1.44, "Mg": -0.56, "Mn": -0.27, "C": -2.05}, "mean_basin_volumes_Å3": {"Y": 18.2, "Mg": 25.5, "Mn": 22.9, "C": 16.7}}, "structure": {"cell": {"a": 5.06, "c": 3.968}, "sites": [["Y", "2e", 0, 0.5, 0.5], ["Mg", "1a", 0, 0, 0], ["Mn", "1c", 0.5, 0.5, 0], ["C", "1d", 0.5, 0.5, 0.5]], "relaxed_in": "r²SCAN", "starting_structure": "a calculated one from the Alexandria database"}, "ground_state": {"method": "r²SCAN", "program": "our DFT code", "energy_above_hull_meV_per_atom": 5, "magnetic_order": "antiferromagnetic"}, "run_times": {"this_property": ["Our DFT code, r²SCAN single point with Bader charges (10 atoms, 8×8×8 k-mesh, spin-polarised): 14 s on 16 vCPUs (AMD EPYC)."]}}